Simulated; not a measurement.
{"formula": "Mn4OF6", "space_group": "P6_3mc", "property": "band gap", "method": {"name": "HSE06, without phonons or spin–orbit coupling", "program": "dft", "known_error": "We have no test on such magnets, and in our tests on 44 magnetic insulators of 3d metals HSE06 missed the measured gap by 0.7 eV on average."}, "notes": ["HSE06's band edges were sought on its k-mesh, at points where the ground state's bands lie at or near their edges, and where its own levels pointed to a narrower gap. So a place that symmetry doesn't fix is usually taken from those bands, and is only rough.", "Excitations within a partly filled d shell can absorb light far below this gap.", "Coordinates of k are in the reciprocal axes of the conventional cell.", "The remaining notes are on the crystal's structure and ground state.", "r²SCAN+U can choose the wrong magnetic order, or give one to a crystal that really has none."], "caution": "The crystal's structure or ground state is in some doubt; see the notes after the results.", "values": {"band_gap_eV": 3.99, "gap_type": "indirect", "valence_top_at": "near k = (0.36, 0.19, 0)", "conduction_bottom_at": "Γ", "least_direct_gap_eV": 4.1, "least_direct_gap_at": "Γ", "sizes_of_the_largest_moments_within_atomic_spheres_μB": {"Mn": 4.15}}, "structure": {"cell": {"a": 7.32, "c": 5.52}, "sites": [["Mn", "2b", "1/3", "2/3", 0], ["Mn", "6c", 0.1842, 0.8158, 0.4785], ["O", "2b", "1/3", "2/3", 0.3526], ["F", "6c", 0.1295, 0.8705, 0.0861], ["F", "6c", 0.4591, 0.5409, 0.7552]], "relaxed_in": "r²SCAN+U (U = 1.7 eV on Mn)", "starting_structure": "a calculated one from the Alexandria database"}, "ground_state": {"method": "r²SCAN+U", "program": "dft", "energy_above_hull_meV_per_atom": 53, "band_gap_eV": 2.95, "magnetic_order": "antiferromagnetic"}, "notes_on_the_results": {"notes": ["The remaining notes are on the crystal's structure and ground state.", "Another structure of this formula, one from the Materials Project in space group P4_2/nmc, lies 49 meV per atom below the crystal.", "In its magnetic order, a distortion strains the crystal by up to 0.3% and shifts atoms by up to 0.01 Å, which is averaged out in the structure that is given."]}, "run_times": {"this_property": ["HSE06 single point with band energies (22 atoms, 36 k-points, bands at 5 k-points, spin-polarised): 2.2 min on 16 vCPUs (Intel Xeon)."]}}